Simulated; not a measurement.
{"formula": "Ag2TiF6", "space_group": "P4_2/mnm", "property": "lattice thermal conductivity", "of": {"temperature_K": 300}, "method": {"name": "harmonic phonons by finite displacements in r²SCAN", "program": "Our DFT code for the forces and phonopy 4.13 for the interpolation, with our own scripts for the force constants and sums", "known_error": "In our tests of r²SCAN, 11 of 136 crystals with a measured structure had an imaginary mode, and in 7 crystals whose lowest mode was at 20i to 73i cm⁻¹, VASP's lay within 9 cm⁻¹ of it."}, "notes": ["The remaining notes are on the crystal's structure and ground state.", "r²SCAN puts Cu's and Ag's filled d levels too high, so such a compound's gap is typically 1 to 2 eV too narrow, and can close."], "caution": "Some of these results are doubtful; see the notes after them.", "values": {"conductivity_W_per_m_K": null}, "structure": {"cell": {"a": 5.188, "c": 10.321}, "sites": [["Ag", "4e", 0, 0, 0.3406], ["Ti", "2a", 0, 0, 0], ["F", "4f", 0.2548, 0.2548, 0], ["F", "8j", 0.3226, 0.3226, 0.3683]], "relaxed_in": "r²SCAN", "starting_structure": "a calculated one from the Alexandria database"}, "ground_state": {"method": "r²SCAN", "program": "our DFT code", "energy_above_hull_meV_per_atom": 11, "magnetic_order": "none"}, "notes_on_the_results": {"notes": ["No conductivity was calculated, since the Boltzmann equation needs every phonon to be real.", "There are imaginary modes at 4 of the 6 wavevectors that were calculated. The lowest calculated mode is 32i cm⁻¹ at Γ. It has 100% of its kinetic energy on F, and moves the atoms mostly perpendicular to c. F moves furthest. So the crystal would distort at 0 K, unless zero-point motion prevents it. Heat can make such a structure stable, which harmonic phonons can't show.", "The remaining notes are on the crystal's structure and ground state.", "The crystal lies 11 meV per atom above another structure of this formula, one built by analogy with a form of Li₂HfF₆, in space group P-31m."]}, "run_times": {"this_property": ["Our DFT code, r²SCAN single point (18 atoms, 64 k-points): 12 s on 4 vCPUs (AMD EPYC).", "Our DFT code, r²SCAN single point, 41 runs: from 10 s (18 atoms, 64 k-points) to 34 s (36 atoms, 32 k-points) on 16 vCPUs (AMD EPYC), summing to 13 min.", "Our DFT code, r²SCAN DFPT permittivity and Born charges with their ground state (18 atoms, 64 k-points, further k-points of its own for the field's response): 19 s on 16 vCPUs (AMD EPYC).", "phonopy, phonon spectrum and thermal properties from given force constants (18 atoms): 2 s on 4 vCPUs (AMD EPYC).", "phonopy, phonon density of states from given force constants (18 atoms): 2 s on 4 vCPUs (AMD EPYC).", "Together these used 3.5 vCPU-hours."]}}